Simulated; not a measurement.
{"formula": "AgGaTe2", "space_group": "I-42d", "property": "the optical frequencies, with the atoms that move in each", "method": {"name": "lattice dynamics at Γ, starting from the crystal as relaxed in LDA", "program": "our DFT code", "run_in": "LDA", "as_run": ["Our DFT code calculated the vibrations at Γ by perturbation theory in LDA, for the relaxed crystal."], "in_general": "The harmonic frequencies at the zone centre of the primitive cell are calculated in the ground state's own method and magnetic order, for a metal or an insulator. They leave out the longitudinal shift, anharmonicity and the rest of the zone, so they can't show that a crystal is stable. Against 15 or more crystals' measurements, r²SCAN's and HSE06's highest frequency was typically 2 or 3% off, more if soft. Our DFT code gives the force constants, or VASP the forces on displaced atoms, from which our own scripts take them. The scripts impose the crystal's symmetry and the acoustic sum rule, and find the modes."}, "notes": ["Our DFT code calculated the vibrations at Γ by perturbation theory in LDA, for the relaxed crystal."], "structure": {"cell": {"a": 6.193, "c": 12.027}, "sites": [["Ag", "4a", 0, 0, 0], ["Ga", "4b", 0, 0, 0.5], ["Te", "8d", 0.2623, 0.25, 0.125]], "relaxed_in": "LDA", "starting_structure": "a measured one from the Crystallography Open Database"}, "values": {"lowest_optical_vibration_at_Γ_in_cm⁻¹": 34, "highest_vibration_at_Γ_without_the_longitudinal_shift_in_cm⁻¹": 206}, "notes_on_the_results": {"notes": ["Optical vibrations at Γ in cm⁻¹, each with the element that has the largest share of its kinetic energy: 34 (×2, 50% Ag), 56 (40% Te), 61 (54% Ag), 66 (×2, 54% Te), 126 (×2, 67% Ag), 133 (100% Te), 133 (100% Te), 138 (46% Ag), 142 (100% Te), 149 (58% Te), 153 (×2, 56% Te), 198 (×2, 60% Ga), 200 (57% Ga), 205 (×2, 73% Ga), 206 (74% Ga). In a polar crystal these are the transverse frequencies.", "Each element's frequency in cm⁻¹, if one of its atoms moved in every primitive cell, all in step, with the other atoms held, as a root mean square over sites and directions: Ag 104, Ga 171 and Te 129. The root mean square of all the frequencies at Γ, with the three acoustic ones as zero, is 135 cm⁻¹."]}, "run_times": {"this_calculation": ["Our DFT code, LDA DFPT Γ-point phonons with their ground state, 2 runs (8 atoms): 73 s (200 k-points) and 6.7 min (800 k-points) on 16 vCPUs (AMD EPYC)."]}}